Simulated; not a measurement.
{"reaction": "Mo(CO)5(CNMe) → Mo(CO)4(CNMe) + CO", "what": "Loss of CO from pentacarbonyl(methyl isocyanide)molybdenum as a neutral molecule, in the gas", "ligands": {"CO": "carbonyl", "CNMe": "methyl isocyanide"}, "about": "Each species is calculated as one uncharged molecule in vacuum, in its lowest form found, whatever its form in a real solid, liquid or vapour. Molecules are chosen to fill series, and some have never been made.", "series": ["Loss of CO from M(CO)5(CNMe) as a neutral molecule, in the gas", "Loss of CO from Mo(CO)5Z (Z neutral) as a neutral molecule, in the gas"], "method": {"program": "The DFT code, in Gaussian basis sets, with all electrons and scalar relativity (X2C).", "structures": "Shapes, conformers and spins were searched with the learned potential OrbMol-v2. The lowest few of each spin were then relaxed in PBE0-D3(BJ), which also gave the harmonic vibrations. That used x2c-TZVPPall on C and H, and the energies' basis on other atoms.", "energies": "Single points on those structures, each with a search for lower electronic states, in x2c-TZVPPall (quadruple zeta from K on) with added diffuse functions, and with no counterpoise correction. Open shells are unrestricted, and so is a singlet where that lowers it. Each species has the spin that is lowest in ωB97M-V, which is the main method. ωB97M(2) is a double hybrid. Its second-order term can fail badly for a partly filled d shell, above all in the first row.", "CCSD(T)": "On restricted Hartree–Fock orbitals, in x2c-TZVPPall, plus MP2's change on going to x2c-QZVPPall with added diffuse functions. Hf to Hg instead have cc-pwCVTZ-PP and cc-pwCVQZ-PP, with core potentials. The valence is correlated, with any shells just under it, and the rest is frozen. It isn't extrapolated to a complete basis.", "thermal_terms": "An ideal gas at 1 bar, of rigid rotors with PBE0-D3(BJ)'s unscaled harmonic vibrations. The entropy of modes under about 100 cm⁻¹ is damped by Grimme's formula. Only one conformer counts, so entropies and free energies of floppy molecules are rough. All the methods share these terms, and the spin–orbit shift.", "charges_and_bond_orders": "Intrinsic charges and spin populations come from the DFT code's own form of intrinsic atomic orbitals, and bond orders are Wiberg–Mayer indices in similar orbitals.", "spin_orbit_coupling": "Its shift is that of self-consistent two-component PBE0, in a triple-zeta basis with spin–orbit core potentials on heavy atoms. A light degenerate radical has its first-order lowering instead, and a free F, Cl or Br atom has its hydride's shift plus that lowering (an atom's from the DFT code's built-in PBE atom)."}, "check_against_measurements": "On 25 measured binding enthalpies of neutral ligands (mostly CO on transition metals, and amines and ethers on group 13), ωB97M-V is off by a mean of 13 kJ/mol (12%), and misses the marks that were set beforehand. Its changes between like molecules are 52% off, and 23 of the 27 clear ones have the right sign. The other methods' mean errors are PBE0-D3(BJ) 14% (a miss), r²SCAN-D4 17% (a miss), ωB97M(2) 27% (a miss), CCSD(T) 9.9% on 18. CCSD(T)'s leaves out 2 cases with a free Cu atom or opposed spins, withheld by a rule made after this check showed that such values can be far off.", "check_of_the_search": "Of 139 random reactions that were searched again, with 2.5 times the effort and other random starts, 0 of 263 species and 2 of 32 saddles came out over 4 kJ/mol lower. The largest fall in a barrier was 41 kJ/mol (13%). The reaction enthalpies moved by a mean of 0.1 kJ/mol (0.04%). That leaves out 1 whose repeat hadn't ended.", "products_less_reactants": {"enthalpy_at_298_K_kJ_per_mol": {"ωB97M-V": 154.0, "PBE0-D3(BJ)": 169.9, "r²SCAN-D4": 170.1, "ωB97M(2)": 165.8, "CCSD(T)": 158.0}, "agreement": "The 5 values agree on its sign. They span 16 kJ/mol, or 10% of ωB97M-V's.", "its_parts_kJ_per_mol": {"ωB97M-V electronic energy": 160.4, "spin–orbit shift": -0.1, "PBE0-D3(BJ) zero-point energy": -8.3, "heating to 298 K": 2.1}, "PBE0-D3(BJ)_entropy_at_298_K_J_per_mol_K": 162, "ωB97M-V_Gibbs_energy_at_1_bar_kJ_per_mol": {"298 K": 106, "500 K": 71, "700 K": 38}, "D3(BJ)_dispersion's_part_of_PBE0's_value_kJ_per_mol": 10.5}, "the_broken_bond_in_PBE0-D3(BJ)": {"ligand": "CO", "distances_Å": {"Mo–C": 2.044}, "bond_order": 0.81, "relaxed_force_constant_N_per_m": 209, "ligand's_intrinsic_charge_e": -0.06, "ligand's_Bader_charge_e": -0.25, "electronic_energy_to_part_the_unrelaxed_fragments_kJ_per_mol": 193, "their_relaxation_afterwards_kJ_per_mol": {"the rest": -16, "the ligand": -1}}, "ceilings_on_the_rate": {"method": "A rough ceiling, as no path was searched: the equilibrium constant, times the rate at which the two products would rejoin if every collision of hard spheres 5 Å across did so, and at most kT/h. A barrier to rejoining, a change of spin or the need to line up makes the real rate lower, perhaps by powers of ten. It's the forward rate alone, in the high-pressure limit, so a small molecule at a reactor's pressure can be far slower, and a surface far faster. The rates aren't checked against measurements, and an error of 10 kJ/mol changes one 8-fold at 300 °C. The methods share their entropies, whose error can be tenfold too, and isn't in the spread.", "200 °C": {"log10_of_the_rate_per_s": {"ωB97M-V": 1.5, "PBE0-D3(BJ)": -0.3, "r²SCAN-D4": -0.3, "ωB97M(2)": 0.2, "CCSD(T)": 1.0}, "spread_across_methods_in_powers_of_ten": 1.8, "in_ωB97M-V": {"set_by": "the products' parting", "ΔH_kJ_per_mol": 153, "log10_of_the_prefactor_of_exp(−ΔH/RT)_per_s": 18.3}}, "300 °C": {"log10_of_the_rate_per_s": {"ωB97M-V": 4.5, "PBE0-D3(BJ)": 3.0, "r²SCAN-D4": 3.0, "ωB97M(2)": 3.4, "CCSD(T)": 4.1}, "spread_across_methods_in_powers_of_ten": 1.5, "in_ωB97M-V": {"set_by": "the products' parting", "ΔH_kJ_per_mol": 152, "log10_of_the_prefactor_of_exp(−ΔH/RT)_per_s": 18.3}}, "400 °C": {"log10_of_the_rate_per_s": {"ωB97M-V": 6.5, "PBE0-D3(BJ)": 5.3, "r²SCAN-D4": 5.3, "ωB97M(2)": 5.6, "CCSD(T)": 6.2}, "spread_across_methods_in_powers_of_ten": 1.2, "in_ωB97M-V": {"set_by": "the products' parting", "ΔH_kJ_per_mol": 151, "log10_of_the_prefactor_of_exp(−ΔH/RT)_per_s": 18.2}}}, "species": [{"species": "Mo(CO)5(CNMe)", "name": "pentacarbonyl(methyl isocyanide)molybdenum", "formula": "C7H3MoNO5", "spin": "singlet", "spins_tried": ["singlet", "triplet", "quintet"], "starts_relaxed": {"by the learned potential": 44, "by DFT, until clearly higher": 3}, "in_PBE0-D3(BJ)": {"bonds_to_the_centre": [{"ligand": "CO", "count": 4, "distances_Å": {"Mo–C": 2.044}, "bond_order": 0.81, "relaxed_force_constant_N_per_m": 209, "ligand's_intrinsic_charge_e": -0.06}, {"ligand": "CO", "count": 1, "distances_Å": {"Mo–C": 2.025}, "bond_order": 0.87, "relaxed_force_constant_N_per_m": 229, "ligand's_intrinsic_charge_e": -0.08}, {"ligand": "CNMe", "count": 1, "distances_Å": {"Mo–C": 2.111}, "bond_order": 0.64, "relaxed_force_constant_N_per_m": 174, "ligand's_intrinsic_charge_e": 0.09}], "angles_degrees": {"C–Mo–C": [90, 180]}, "centre's_charge_e": {"intrinsic": 0.23, "Bader": 1.34}, "dipole_moment_D": 6.18, "highest_filled_level_eV": -6.44, "orbital_gap_eV": 5.15, "zero_point_energy_kJ_per_mol": 233.9, "entropy_at_298_K_J_per_mol_K": 541, "strongest_harmonic_infrared_bands_[cm⁻¹,km/mol]": [[621, 211], [636, 116], [2072, 5667], [2171, 504], [2284, 643]], "atoms_Å": "Mo 0.000 0.000 0.000; C -0.375 -1.603 1.211; O -0.582 -2.495 1.889; C -1.574 1.000 0.836; O -2.449 1.559 1.305; C 1.570 -1.003 -0.841; O 2.448 -1.560 -1.307; C 0.371 1.601 -1.215; O 0.581 2.495 -1.890; C 1.240 0.773 1.402; O 1.939 1.208 2.192; C -1.292 -0.805 -1.462; N -2.004 -1.249 -2.267; C -2.865 -1.784 -3.241; H -2.572 -2.809 -3.470; H -2.813 -1.186 -4.151; H -3.891 -1.781 -2.871"}}, {"species": "Mo(CO)4(CNMe)", "name": "tetracarbonyl(methyl isocyanide)molybdenum", "formula": "C6H3MoNO4", "spin": "singlet", "spins_tried": ["singlet", "triplet", "quintet"], "starts_relaxed": {"by the learned potential": 74, "by DFT, until clearly higher": 5}, "in_PBE0-D3(BJ)": {"bonds_to_the_centre": [{"ligand": "CO", "count": 2, "distances_Å": {"Mo–C": 2.037}, "bond_order": 0.84, "relaxed_force_constant_N_per_m": 206, "ligand's_intrinsic_charge_e": -0.08}, {"ligand": "CO", "count": 1, "distances_Å": {"Mo–C": 2.013}, "bond_order": 0.92, "relaxed_force_constant_N_per_m": 228, "ligand's_intrinsic_charge_e": -0.09}, {"ligand": "CO", "count": 1, "distances_Å": {"Mo–C": 1.917}, "bond_order": 1.28, "relaxed_force_constant_N_per_m": 341, "ligand's_intrinsic_charge_e": -0.08}, {"ligand": "CNMe", "count": 1, "distances_Å": {"Mo–C": 2.113}, "bond_order": 0.64, "relaxed_force_constant_N_per_m": 160, "ligand's_intrinsic_charge_e": 0.08}], "angles_degrees": {"C–Mo–C": [87, 89, 91, 93, 174, 178]}, "centre's_charge_e": {"intrinsic": 0.26, "Bader": 1.27}, "dipole_moment_D": 7.28, "highest_filled_level_eV": -6.16, "orbital_gap_eV": 3.61, "zero_point_energy_kJ_per_mol": 212.2, "entropy_at_298_K_J_per_mol_K": 506, "strongest_harmonic_infrared_bands_[cm⁻¹,km/mol]": [[2015, 1062], [2053, 2408], [2062, 1166], [2140, 653], [2270, 664]], "atoms_Å": "Mo 0.000 0.000 0.000; C 0.479 1.364 -1.434; O 0.842 2.121 -2.208; C -0.273 -1.361 1.491; O -0.329 -2.116 2.345; C 0.011 1.472 1.373; O 0.050 2.304 2.157; C 1.883 -0.224 0.276; O 3.014 -0.360 0.440; C -0.096 -1.528 -1.456; N -0.135 -2.369 -2.260; C -0.157 -3.383 -3.233; H 0.582 -4.147 -2.988; H 0.073 -2.964 -4.213; H -1.145 -3.843 -3.265"}}, {"species": "CO", "name": "carbon monoxide", "formula": "CO", "smiles": "[C-]#[O+]", "spin": "singlet"}], "run_times": ["search over shapes, conformers and spins, with the learned potential OrbMol-v2, 3 runs (2 to 17 atoms): 11 to 189 s each on 4 vCPUs (AMD EPYC, Intel Xeon).", "PBE0-D3(BJ) relaxations and vibrations, in the DFT code, 2 runs (15 to 17 atoms): 1,063 to 1,213 s each on 8 vCPUs (AMD EPYC).", "single points in four functionals, with PBE0's charges and bond orders, in the DFT code, 2 runs (15 to 17 atoms): 181 to 328 s each on 8 vCPUs (AMD EPYC).", "PBE0-D3(BJ) relaxations and vibrations, in the DFT code (2 atoms): 6 s on 4 vCPUs (AMD EPYC).", "single points in four functionals, with PBE0's charges and bond orders, in the DFT code (2 atoms): 9 s on 4 vCPUs (AMD EPYC).", "PBE0 single points without and with spin–orbit coupling, in the DFT code, 2 runs (15 to 17 atoms): 17 to 44 s each on 8 vCPUs (AMD EPYC, Intel Xeon).", "CCSD(T) in a triple-zeta basis, and MP2 in a quadruple-zeta one, in the DFT code (17 atoms): 35 s on one H200.", "CCSD(T) in a triple-zeta basis, and MP2 in a quadruple-zeta one, in the DFT code (15 atoms): 394 s on 32 vCPUs (AMD EPYC).", "PBE0 single points without and with spin–orbit coupling, in the DFT code (2 atoms): 3 s on 4 vCPUs (AMD EPYC).", "CCSD(T) in a triple-zeta basis, and MP2 in a quadruple-zeta one, in the DFT code (2 atoms): 3 s on 4 vCPUs (AMD EPYC).", "PBE0-D3(BJ) single points of the two unrelaxed fragments, in the DFT code (15 atoms): 27 s on 8 vCPUs (AMD EPYC)."]}